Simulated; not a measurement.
{"formula": "CuGa6Sb7Te8Cl24", "space_group": "P-1", "property": "relaxed structure and formation energy", "method": {"name": "r²SCAN+rVV10", "program": "dft"}, "notes": ["The values with spin–orbit coupling rest on a further run, with no atom moved. All the others leave it out.", "The hull is built from a list of measured and predicted phases of these elements, in the same method. Most of those were relaxed by a learned potential and then loosely by DFT, which in a few left the potential's cell as it was.", "In our tests the cohesive energies of 22 transition metals missed by 0.4 eV per atom on average, and a compound carries its elements' errors in proportion.", "A label such as Ga1 counts that element's sites, in the structure's order.", "Our list of phases has no other structure of this formula, so none was compared.", "r²SCAN binds monovalent Cu in halides too weakly against divalent Cu and the metal, by 0.3 to 0.5 eV for each Cu atom in our tests against measurement. So it makes the real CuCl, CuBr and CuI unstable, and halides with less Cu too stable.", "r²SCAN+rVV10 puts Cu's and Ag's filled d levels too high, so such a compound's gap is typically 1 to 2 eV too narrow, and can close.", "With spin–orbit coupling a gap in r²SCAN+rVV10 is usually too narrow, so it needn't be nearer the real one than the gap without."], "caution": "Some of these results are doubtful; see the notes after them.", "structure": {"cell": {"a": 11.68, "b": 11.967, "c": 12.315, "alpha": 112.16, "beta": 111.46, "gamma": 100.39}, "sites": [["Cu", "1a", 0, 0, 0], ["Ga", "2i", 0.0235, 0.7119, 0.798], ["Ga", "2i", 0.0807, 0.7833, 0.3932], ["Ga", "2i", 0.3762, 0.1659, 0.2416], ["Sb", "1e", 0.5, 0.5, 0], ["Sb", "2i", 0.2914, 0.1942, 0.6329], ["Sb", "2i", 0.352, 0.7761, 0.0945], ["Sb", "2i", 0.3564, 0.5377, 0.2573], ["Te", "2i", 0.2387, 0.5013, 0.9903], ["Te", "2i", 0.3922, 0.209, 0.8902], ["Te", "2i", 0.3925, 0.4688, 0.7223], ["Te", "2i", 0.4639, 0.8162, 0.3667], ["Cl", "2i", 0.0224, 0.1058, 0.6825], ["Cl", "2i", 0.0301, 0.7047, 0.9746], ["Cl", "2i", 0.0402, 0.325, 0.5562], ["Cl", "2i", 0.0515, 0.9184, 0.8433], ["Cl", "2i", 0.1197, 0.6537, 0.2412], ["Cl", "2i", 0.1593, 0.4199, 0.3799], ["Cl", "2i", 0.2019, 0.6889, 0.7877], ["Cl", "2i", 0.2432, 0.2273, 0.1161], ["Cl", "2i", 0.2748, 0.9104, 0.5696], ["Cl", "2i", 0.2656, 0.0333, 0.2814], ["Cl", "2i", 0.4836, 0.6554, 0.5734], ["Cl", "2i", 0.4754, 0.0737, 0.1365]], "relaxed_in": "r²SCAN+rVV10", "before_relaxation": {"source": "a calculated one from the Materials Project", "space_group": "P-1", "cell": {"a": 11.957, "b": 12.357, "c": 12.748, "alpha": 112.42, "beta": 111.7, "gamma": 99.87}, "sites": [["Cu", "1a", 0, 0, 0], ["Ga", "2i", 0.024, 0.7163, 0.8011], ["Ga", "2i", 0.0805, 0.7859, 0.3893], ["Ga", "2i", 0.3848, 0.1696, 0.2439], ["Sb", "1e", 0.5, 0.5, 0], ["Sb", "2i", 0.2942, 0.2002, 0.637], ["Sb", "2i", 0.3539, 0.7736, 0.0967], ["Sb", "2i", 0.3573, 0.5383, 0.2555], ["Te", "2i", 0.2441, 0.5057, 0.9954], ["Te", "2i", 0.3938, 0.2147, 0.8874], ["Te", "2i", 0.3962, 0.4692, 0.7274], ["Te", "2i", 0.4636, 0.8104, 0.3622], ["Cl", "2i", 0.0242, 0.108, 0.6857], ["Cl", "2i", 0.028, 0.704, 0.9696], ["Cl", "2i", 0.0412, 0.3223, 0.565], ["Cl", "2i", 0.0574, 0.9224, 0.8544], ["Cl", "2i", 0.1226, 0.6594, 0.2426], ["Cl", "2i", 0.157, 0.4043, 0.3754], ["Cl", "2i", 0.1986, 0.6882, 0.7912], ["Cl", "2i", 0.2596, 0.2338, 0.1204], ["Cl", "2i", 0.2702, 0.9161, 0.5628], ["Cl", "2i", 0.2733, 0.041, 0.2806], ["Cl", "2i", 0.4768, 0.6575, 0.5723], ["Cl", "2i", 0.481, 0.0735, 0.1419]]}}, "values": {"formation_energy_eV_per_atom": -0.957, "energy_above_hull_meV_per_atom": 0, "cohesive_energy_eV_per_atom": 2.99, "band_gap_eV": 1.27, "gap_is_direct": false, "least_direct_gap_eV": 1.3, "density_g_per_cm3": 3.86, "volume_Å3_per_atom": 29.97, "magnetic_order": "none", "formation_energy_with_spin_orbit_eV_per_atom": -0.951, "band_gap_with_spin_orbit_eV": 1.02, "least_direct_gap_with_spin_orbit_eV": 1.02, "dimensions_of_bonding": 3, "is_polar": false, "nearest_neighbours_Å": {"Ga–Cl": 2.15, "Cu–Cl": 2.16, "Sb–Te": 2.87}, "neighbours": {"Cu": "4 Cl (2 at 2.16 and 2 at 2.97 Å, the nearest two 180° apart) [CuCl₄, flat, with angles of 84, 96 and 180°; 4 more Cl at 3.52 to 3.53 Å]", "Ga1, Ga2 and Ga3": "4 Cl at 2.15 to 2.25 Å [GaCl₄ tetrahedron, angles 104 to 115°]", "Sb1": "6 Te (2 at 3.01, 2 at 3.02 and 2 at 3.03 Å) [SbTe₆ octahedron]", "Sb2": "3 Te (1 at 2.87, 1 at 2.88 and 1 at 2.89 Å) and 1 Cl at 3.14 Å [SbTe₃ trigonal pyramid; 2 more Cl at 3.47 to 3.56 Å]", "Sb3 and Sb4": "3 Te at 2.87 to 2.92 Å and 3 Cl at 3.16 to 3.35 Å [SbTe₃ trigonal pyramid; 1 more Cl at 3.54 to 3.64 Å]", "Te1, Te2 and Te3": "3 Sb at 2.87 to 3.03 Å", "Te4": "3 Sb (1 at 2.88, 1 at 2.89 and 1 at 2.92 Å)", "Cl1, Cl3, Cl6, Cl10 and Cl12": "1 Ga at 2.15 to 2.18 Å", "Cl2, Cl5, Cl7, Cl9 and Cl11": "1 Ga at 2.18 to 2.20 Å and 1 Sb at 3.14 to 3.30 Å (Ga–Cl–Sb 88 to 141°)", "Cl4": "1 Cu at 2.16 Å and 1 Ga at 2.25 Å (Cu–Cl–Ga 107°)", "Cl8": "1 Ga at 2.20 Å, 1 Cu at 2.97 Å and 1 Sb at 3.20 Å"}, "shortest_distances_of_other_pairs_Å": {"Cu–Ga": 3.54, "Ga–Sb": 3.9, "Sb–Sb": 3.99}, "lowest_mixture_of_other_formulas": [{"formula": "GaSb2Te2Cl4", "space_group": "P-1", "share_of_atoms": 0.652, "formation_energy_eV_per_atom": -0.843, "structure_is_from": "the Materials Project"}, {"formula": "Ga2Te2Cl7", "space_group": "P2_1/c", "share_of_atoms": 0.159, "formation_energy_eV_per_atom": -1.122, "structure_is_from": "the Materials Project"}, {"formula": "CuGaCl4", "space_group": "P-42c", "share_of_atoms": 0.13, "formation_energy_eV_per_atom": -1.156, "structure_is_from": "the Materials Project"}, {"formula": "GaSbCl6", "space_group": "P2_1/c", "share_of_atoms": 0.058, "formation_energy_eV_per_atom": -1.24, "structure_is_from": "the Materials Project"}], "energy_above_that_mixture_meV_per_atom": -6}, "notes_on_the_results": {"notes": ["DFT reaches this structure both by itself and after a learned potential has taken the relaxation's first steps. No distortion of lower symmetry was looked for, except any that an order of spins or orbitals brings, so the crystal may be unstable against one.", "Through its 4 Cl, Cu shares corners with 4 Ga and 2 Sb. Through its 4 Cl, Ga1 shares an edge with 1 Sb, and a corner with 1 Cu. Through its 4 Cl, Ga2 shares corners with 2 Sb. Through its 4 Cl, Ga3 shares corners with 1 Cu and 3 Sb. Through its 3 to 6 Te and 0 to 3 Cl, each Sb shares edges with 0 to 1 Ga and 3 to 6 Sb, and corners with 0 to 1 Cu and 0 to 3 Ga.", "The formation energy is relative to fcc Cu, α-Ga, rhombohedral Sb, trigonal Te and Cl₂ molecules.", "The relaxed crystal is itself among the listed phases, one from the Materials Project, and the Materials Project or the COD lists a sample in its space group.", "No moments survive from a start with parallel spins.", "The band gap is indirect, from the zone-boundary point k = (0.5, 0.5, −0.5) to the zone-boundary point k = (0, 0.5, −0.5). The least direct gap lies at the zone-boundary point k = (0, 0.5, −0.5). Here k is in the reciprocal axes of the conventional cell.", "Its band edges weren't searched for again with spin–orbit coupling, so its gap with that may be too wide."], "on_the_method": {"known_error": "On compounds with a large volume per atom in our tests, it missed measured formation enthalpies by 0.06 eV per atom and volumes by 1.7% on average. Its competing phases and elements may have used any of our builds. Put on one zero, their energies agreed within 0.13 meV per atom in nine of ten, but about one magnetic run in fifty ended in another state."}}, "run_times": {"relaxation_and_ground_state": ["The learned potential PET-MAD, first guess at the structure, which DFT may not use (46 atoms): 14 s on 4 vCPUs (AMD EPYC).", "r²SCAN+rVV10 single point, 3 runs (46 atoms, 8 k-points): from 11 s to 23 s (spin-polarised) on 16 vCPUs (AMD EPYC), summing to 52 s.", "r²SCAN+rVV10 relaxation, 3 runs (46 atoms): from 29 s (8 k-points, 7 steps) to 47 s (8 k-points, 9 steps) on 16 vCPUs (AMD EPYC), summing to 1.8 min.", "r²SCAN+rVV10 single point with band energies, 3 runs (46 atoms, 8 k-points): from 15 s (bands at 15 k-points) to 50 s (bands at 54 k-points) on 16 vCPUs (AMD EPYC), summing to 97 s.", "r²SCAN+rVV10+SOC single point with band energies (46 atoms, 8 k-points, bands at 9 k-points): 55 s on 16 vCPUs (AMD EPYC).", "Together these used 84 vCPU-minutes."]}}